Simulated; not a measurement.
{"title": "Diffusion of Ti through Au, by vacancies", "series": ["Guests in Au, on the host's site", "Ti in elemental metals, on the host's site"], "method": "Plane-wave PAW DFT in our DFT code, in a neutral periodic cell of the ideal crystal, of fixed size, at 0 K, with no zero-point energy or spin–orbit coupling. The learned potential PET-MAD-S 1.6 proposed starting structures, and gives none of the values. r²SCAN relaxed them with quicker settings: a 2×2×2 k-mesh, a smearing of 0.2 eV, coarser grids, larger cores for a host's late metals, and plane waves that fade out around 390 eV. r²SCAN's energies are single points at those structures, on a 6×6×6 mesh (interpolated from a coarser one) with that cutoff at 450 eV and a search for lower electronic and magnetic states, and are extrapolated from a smearing of 0.1 eV to none. PBEsol, RPBE and optB86b-vdW gave single points on the coarse mesh, with spin only where r²SCAN has moments and with those structures stretched to each one's own lattice, and take r²SCAN's correction for the mesh.", "search": "The potential found 3 forms and tried 27 paths between them. r²SCAN then made 5 relaxations, screened the saddles that could matter by single points, and made 3 climbing-image elastic bands, from bent starts. No saddle's vibrations were calculated. The search allows one vacancy, within 5.3 Å of the guest, and at most one host atom on a wrong site, so it leaves out clusters of vacancies. This is diffusion through the perfect lattice, while in a real film grain boundaries are often much faster.", "definitions": "The migration barrier is the highest saddle of the lowest path found on which the guest can travel without end, over the defect's lowest form. The pair has to travel as a whole, so the vacancy must also get round the guest, or leave it and come back. A binding energy is positive where the two attract. The activation energies are the highest saddle over the lone guest on its site, with and without the cost of making the vacancy, and hold at low temperature while few guests are paired. But where a vacancy costs less than the binding energy, most guests on these sites are paired in equilibrium, so the one with equilibrium vacancies counts from the pair, and equals the migration barrier. Clusters aren't allowed for. A guest that prefers another sort of site has to pay that difference too. A removed host atom joins the host. A relaxation volume is by how much the defect would swell a free crystal, and directions are on the conventional cell's three axes.", "known_errors": "Against measurements, the main method's activation energies were 7% off on average (0.23 eV, and at worst 32% too low, for Pt in Pt) for self-diffusion in 9 metals, and 6% off on average (0.22 eV, and at worst 17% too high, for Al in Zr) for 14 solutes in Ni, W, Ti and Zr. Differences between guests in one host were off by 0.28 eV, which is 74% of their mean size, and 10 of the 11 over 0.3 eV had the right sign. That misses our mark for the differences. The barrier wasn't checked apart from the other terms. In tests, a final mesh 1.6 times as dense moved 9 barriers by 0.01 eV on average (0.4% of their size, and 0.03 eV at most), and 21 vacancies' formation energies by 0.03 eV on average (1.4% of their size, and 0.13 eV at most). Cells of twice the size moved 14 barriers by 0.09 eV on average (3.0% of their size, and 0.39 eV at most), and 12 vacancies' formation energies by 0.07 eV on average (2.3% of their size, and 0.29 eV at most). VASP in our DFT code's place moved 7 barriers by 0.01 eV on average (0.3% of their size, and 0.02 eV at most), and 4 vacancies' formation energies by 0.01 eV on average (0.3% of their size, and 0.02 eV at most). The search can miss a lower path or form. Of 53 routes that a test searched again, twice as hard and with other potentials, 4 ended with a saddle or a resting form over 0.1 eV lower, and 2 with one that much higher, by up to 23% of the barrier. Binding energies are less sure in proportion. The denser mesh moved 7 of them by 0.03 eV on average (9% of their size, and 0.06 eV at most), and the larger cells moved 10 by 0.04 eV (10%, and 0.14 eV at most).", "doubts": ["Some of these results are doubtful; see the notes after them."], "host": {"name": "Au", "structure": "face-centred cubic", "space_group": "Fm-3m (225)", "r²SCAN lattice constants, Å": [4.125, 4.125, 4.125], "r²SCAN bulk modulus, GPa": 154, "supercell": "108 sites, at least 12.37 Å from their images"}, "values": {"migration barrier, eV": {"r²SCAN": 1.02, "PBEsol": 1.28, "RPBE": 1.09, "optB86b-vdW": 1.22}, "vacancy's formation energy, eV": {"r²SCAN": 0.43, "PBEsol": 0.66, "RPBE": 0.29, "optB86b-vdW": 0.61}, "activation energy with equilibrium vacancies, eV": {"r²SCAN": 1.41, "PBEsol": 1.93, "RPBE": 1.34, "optB86b-vdW": 1.81}, "binding energy of the lowest pair, eV": {"r²SCAN": 0.04, "PBEsol": 0.01, "RPBE": 0.04, "optB86b-vdW": 0.02}, "activation energy at a fixed concentration of vacancies, eV": {"r²SCAN": 0.98, "PBEsol": 1.27, "RPBE": 1.05}, "r²SCAN binding energy of a pair 5.05 Å apart, eV": -0.01, "the path's highest hop that moves the guest": {"in which": "the guest moves 2.89 Å", "its top over the lowest pair, eV": {"r²SCAN": 1.02, "PBEsol": 1.28, "RPBE": 1.09, "optB86b-vdW": 1.22}}, "directions": "That barrier is for travel in all three dimensions."}, "rates": {"about": "Each is log₁₀ of a rate in s⁻¹, as ν exp(−E/kT) with that functional's energy. ν is 3.4 THz, the frequency in a sine-shaped well of the limiting hop's r²SCAN height, length and mass. That leaves out the entropy and the number of equivalent hops, which can add two or more decades, and an error of 0.1 eV is 0.75 decades at 400 °C.", "one pair's passages over the highest saddle": {"100 °C": {"r²SCAN": -1.2, "PBEsol": -4.7, "RPBE": -2.2, "optB86b-vdW": -3.9}, "400 °C": {"r²SCAN": 4.9, "PBEsol": 3.0, "RPBE": 4.4, "optB86b-vdW": 3.4}, "800 °C": {"r²SCAN": 7.7, "PBEsol": 6.5, "RPBE": 7.4, "optB86b-vdW": 6.8}}, "one guest atom's, with equilibrium vacancies": {"100 °C": {"r²SCAN": -6.5, "PBEsol": -13.5, "RPBE": -5.5, "optB86b-vdW": -11.9}, "400 °C": {"r²SCAN": 2.0, "PBEsol": -1.9, "RPBE": 2.5, "optB86b-vdW": -1.0}, "800 °C": {"r²SCAN": 5.9, "PBEsol": 3.5, "RPBE": 6.2, "optB86b-vdW": 4.1}}}, "the lowest form, in r²SCAN": {"form": "The guest is on a site of Au, 0.03 Å from its centre. Empty site: Au (4.1 Å from the guest).", "guest's nearest atoms' distances, Å": {"Au": [2.84, 2.84, 2.84, 2.84, 2.85, 2.85, 2.85, 2.85, 2.88, 2.88, 2.88, 2.88]}, "guest's Bader charge, e": 1.63, "guest's Bader volume, Å³": 9.9, "guest's moment, μB": 0.73, "relaxation volume, Å³": -7.8, "atoms around the guest (x y z from it, Å)": "Au 1.99 -2.03 0.00; Au -1.99 -2.03 0.00; Au 0.00 -2.03 -1.99; Au 0.00 -2.03 1.99; Au -2.02 0.02 2.02; Au 2.02 0.02 2.02; Au -2.02 0.02 -2.02; Au 2.02 0.02 -2.02; Au 0.00 2.05 -2.02; Au 2.02 2.05 0.00; Au 0.00 2.05 2.02; Au -2.02 2.05 0.00"}, "the highest saddle, in r²SCAN": {"on a hop in which": "the guest moves 2.89 Å", "guest's nearest atoms' distances, Å": {"Au": [2.65, 2.65, 2.65, 2.66, 3.03, 3.03, 3.05, 3.05]}, "guest's Bader charge, e": 1.53, "guest's Bader volume, Å³": 12.5, "guest's moment, μB": 1.23, "relaxation volume, Å³": -4.2, "atoms around the guest (x y z from it, Å)": "Au 1.03 -1.03 2.21; Au -1.04 1.03 2.21; Au 1.02 -1.02 -2.22; Au -1.03 1.03 -2.22; Au 2.90 -0.90 -0.01; Au 0.90 -2.90 -0.01; Au -0.91 2.91 -0.01; Au -2.91 0.91 -0.01"}, "path": {"about": "Energies here are r²SCAN's with the quicker settings, over form A, which is the lowest with the final ones. These hops can be repeated without end, and each round advances the guest by 2.06 Å along [1 0 0] on average.", "forms": {"A": {"energy, eV": 0.0, "form": "The guest is on a site of Au, 0.03 Å from its centre. Empty site: Au (4.1 Å from the guest)."}, "B": {"energy, eV": 0.23, "form": "The guest is on a site of Au, 0.01 Å from its centre. Empty site: Au (2.9 Å from the guest)."}}, "hops": [{"from": "A", "to": "B", "in which": "an atom of Au moves 2.84 Å", "top, eV": 0.6}, {"from": "B", "to": "B", "in which": "the guest moves 2.89 Å"}, {"from": "B", "to": "A", "in which": "an atom of Au moves 2.84 Å", "top, eV": 0.6}]}, "notes_on_the_results": {"doubts": ["The guest's moment in the lone guest differs between the two meshes, so the other methods' correction for the mesh is doubtful."]}, "run_times": ["r²SCAN relaxation of the perfect supercell, in our DFT code (108 atoms): 112 s on 16 vCPUs (AMD EPYC).", "r²SCAN single points at the full cutoff, on the fine mesh with a search for lower electronic states, and on the coarse mesh, in our DFT code, 6 runs (107 to 108 atoms): 39 to 139 s each on one H100.", "single points in PBEsol, RPBE, optB86b-vdW, in our DFT code, 4 runs (107 to 108 atoms): 10 to 84 s each on one H100.", "relaxations of a reference crystal or molecule in each functional, in our DFT code, 4 runs (1 to 2 atoms): 7 to 14 s each on 8 vCPUs (AMD EPYC, Intel Xeon).", "a search for forms and paths with the learned potential PET-MAD-S 1.6, which only proposes structures (107 atoms): 568 s on 8 vCPUs (AMD EPYC).", "a stretch of the search for the lowest path, which is many r²SCAN relaxations and elastic bands, in our DFT code (107 atoms): 383 s on one H100.", "a search for single sites' forms with the learned potential PET-MAD-S 1.6, which only proposes structures, 2 runs (107 to 108 atoms): 66 to 205 s each on 4 vCPUs (Intel Xeon).", "r²SCAN relaxations of one site, in our DFT code, 2 runs (107 to 108 atoms): 84 to 730 s each on 8 vCPUs (AMD EPYC, Intel Xeon)."]}